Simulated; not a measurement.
{"formula": "Ca3Au9In2", "space_group": "Immm", "property": "orbital make-up of the electronic states", "method": {"name": "r²SCAN, with Löwdin's projections of the states", "program": "our DFT code", "known_error": "In our tests on 61 crystals, our DFT code and VASP agreed within 0.05 eV on a centre and 1 point on a share nine times in ten, but another choice of orbitals often changes a share by 10 to 60% of itself, and typically moves a centre by 0.1 eV, or by 0.3 for an early metal's d and 0.7 for a metal's p."}, "notes": ["Our DFT code projects the states on free atoms' orbitals, made orthogonal by Löwdin's method, and our own script averages over energy, so counts and shares are approximate.", "A shell's centre is the mean energy of the middle 80% of its filled states, over all its element's atoms, and its marks are the means around their 10% and 90% points. Its count includes its share of the bonds, so a formally empty shell has one too.", "Energies are from the Fermi level, and states are counted down to −12 eV, or −17 for In 5s and In 5p. A shell may have gaps between its marks, so its centre is a mean and needn't be a level. Weight in a distant band can pull a mark far out, and the centre too.", "Densities of states are of both spins, and are converged to about 5%, except beside narrow peaks and in dips. Those at the Fermi level are averaged over about 0.1 eV, so beside a steep edge they take in its tail.", "The empty d shell of Ca is projected on for the shares, and not for the counts.", "The d shell of Ca is wide enough to take in part of the neighbours' states, so its weight at the Fermi level can be too high.", "These states are calculated without spin–orbit coupling, which would split Au 5d and In 5p."], "caution": "Some of these results are doubtful; see the notes after them.", "structure": {"cell": {"a": 4.233, "b": 10.613, "c": 13.453}, "sites": [["Ca", "2a", 0, 0, 0], ["Ca", "4i", 0, 0, 0.2904], ["Au", "2d", 0.5, 0, 0.5], ["Au", "8l", 0, 0.2995, 0.1463], ["Au", "8l", 0, 0.3735, 0.3502], ["In", "4h", 0, 0.1885, 0.5]], "relaxed_in": "r²SCAN", "starting_structure": "a calculated one from the Alexandria database"}, "values": {"filled_shells": {"Au 5d": {"electrons_per_atom": 9.8, "centre_eV": -4.57, "lower_mark_eV": -5.9, "upper_mark_eV": -3.0}, "In 5s": {"electrons_per_atom": 1.5, "centre_eV": -5.77, "lower_mark_eV": -8.6, "upper_mark_eV": -1.1}, "In 5p": {"electrons_per_atom": 2.5, "centre_eV": -3.61, "lower_mark_eV": -6.7, "upper_mark_eV": -0.4}}, "states_at_the_fermi_level_per_eV_per_atom": 0.29, "mean_states_per_eV_per_atom_in_ranges_from_the_fermi_level": {"−1.5 to 0 eV": 0.31, "−0.3 to 0 eV": 0.3, "0 to 0.3 eV": 0.31, "0 to 1.5 eV": 0.4}, "shares_at_the_fermi_level_percent": {"In 5p": 24, "Ca 3d": 18, "Au 5d": 13, "In 5s": 4, "the rest": 40}, "states_at_the_fermi_level_per_eV_per_atom_of_its_element": {"Ca 3d": 0.25, "Au 5d": 0.058, "In 5s": 0.091, "In 5p": 0.49}}, "ground_state": {"method": "r²SCAN", "program": "our DFT code", "energy_above_hull_meV_per_atom": 39, "magnetic_order": "none"}, "notes_on_the_results": {"notes": ["Within 1.5 eV of the Fermi level the density of states, per eV and atom and averaged over about 0.1 eV, is highest (0.44) at +1.15 eV. Within 1.5 eV of the Fermi level it is lowest (0.28) at −0.85 eV.", "The rest of the states lies in shells that aren't named, such as most elements' outer s, or in no orbital, as between the atoms. At the Fermi level it is so large that the named shells are a poor description. Most metals' empty p shells aren't projected on, so their neighbours' counts and shares take in part of that weight."]}, "run_times": {"this_property": ["Our DFT code, r²SCAN single point with density of states, 2 runs (14 atoms, 9×9×9 k-mesh, 17×17×17 k-mesh for the density of states): 2.4 to 2.6 min each on 16 vCPUs (AMD EPYC).", "Of these, the runs added for the analysis of the shells (methods run: r²SCAN) used 39 vCPU-minutes.", "Of these, the runs added for the analysis of the Fermi level (methods run: r²SCAN) used 42 vCPU-minutes.", "A calculation may also rest on runs that weren't added for it."]}}